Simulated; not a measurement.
{"formula": "SrCo4In6", "space_group": "Fmm2", "property": "magnetic ground state among collinear orders", "method": {"name": "r²SCAN", "program": "dft", "known_error": "On metals of V to Ni other than oxides and halides in our tests, it told rightly whether a magnet has a net moment or is an antiferromagnet in 82 of 96, made strong magnets' net moments 14% too large on average, and gave moments to 13 of 22 that have no magnetic order."}, "notes": ["The moments are spins alone, and a site's is that within a sphere whose radius is about 0.4 of its atom's shortest bond.", "A label such as Co1 counts that element's sites, in the structure's order.", "The polarisation is averaged over about 0.1 eV.", "Moments that are too large can reverse the polarisation's sign, as they do in iron.", "r²SCAN puts the magnetic metals Cr, Fe and Co too low in energy beside many of their compounds, so one that has been made can seem unstable, most of all where that element is among its competing phases.", "In our tests r²SCAN made most magnetic metals' net moments too large, a few by over half. A weak moment can be several times too large, and even a large one may not be real."], "caution": "Some of these results are doubtful; see the notes after them.", "structure": {"cell": {"a": 9.496, "b": 9.967, "c": 9.557}, "sites": [["Sr", "4a", 0, 0, 0], ["Co", "8c", 0, 0.1513, 0.4568], ["Co", "8d", 0.1358, 0, 0.5912], ["In", "8b", 0.25, 0.25, 0.0102], ["In", "8c", 0, 0.2106, 0.7303], ["In", "8d", 0.1806, 0, 0.3029]], "relaxed_in": "r²SCAN", "starting_structure": "a calculated one from the Alexandria database"}, "values": {"magnetic_order": "ferromagnetic", "kind_of_order_is_decided_in_this_method": false, "net_moment_μB_per_formula_unit": 6.01, "magnetisation_T": 0.31, "site_moments_μB": {"Co1": 1.48, "Co2": 1.8}, "spin_polarisation_at_fermi_level_percent": 85, "list_of_orders_from_another_structure_or_filling": [{"order": "spins opposed in none of the Co–Co pairs at 2.33 Å, none at 2.82 Å, all at 5.00 Å and half at 5.15 Å", "energy_meV_per_magnetic_atom": -2.3}, {"order": "parallel spins", "energy_meV_per_magnetic_atom": 0}, {"order": "spins opposed in none of the Co–Co pairs at 2.33 Å, none at 2.82 Å, none at 5.00 Å and all at 5.15 Å", "energy_meV_per_magnetic_atom": 9.6}, {"order": "spins opposed in half of the Co–Co pairs at 2.33 Å, all at 2.82 Å, half at 5.00 Å and half at 5.15 Å", "energy_meV_per_magnetic_atom": 79}, {"order": "spins opposed in all of the Co–Co pairs at 2.33 Å, none at 2.82 Å, all at 5.00 Å and none at 5.15 Å (1.2 μB on Co)", "energy_meV_per_magnetic_atom": 180}]}, "ground_state": {"method": "r²SCAN", "program": "dft", "energy_above_hull_meV_per_atom": 103}, "notes_on_the_results": {"notes": ["Opposed spins lay about as low or lower in the rougher runs, and that order may not have been relaxed in the structure by which parallel spins then gained, so the kind of order isn't decided.", "By their coarse meshes of k-points, the list's energies can be several meV off.", "The runs in the list of orders had another structure, spin state or filling of the orbitals than the ground state, so their energies don't measure the coupling of its spins.", "The crystal's relaxation began in space group I-42m with 11 atoms in the primitive cell, and didn't keep that symmetry.", "This is the lowest state found from 12 collinear starts. The list's distances and energies, per Co, are from rougher runs with fewer k-points, on the structure to which parallel spins first relaxed. With the two compared states relaxed and with the full k-points, the best other state lies 23 meV per Co higher. The list leaves out further states, from +91 up.", "Parallel spins gain 36 meV per Co by a distortion that changes the crystal's symmetry, to which an opposed order led, and the comparison allows for that.", "The minority spin has a gap of 0.13 eV, with the Fermi level within 0.05 eV of its lower edge."]}}